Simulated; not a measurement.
{"formula": "Ba3Sc2WO9", "space_group": "P-3m1", "property": "Seebeck coefficient against doping and temperature", "of": {"carriers": "holes"}, "method": {"name": "Boltzmann equation at a constant relaxation time, on r²SCAN's bands with spin–orbit coupling", "program": "The DFT code and BoltzTraP2 26.3.1", "known_error": "In our only tests with gaps over 1 eV in r²SCAN, on three oxides and TiCoSb, whose gaps reach 2.2 eV, it fell short of all 14 measured coefficients, typically by a third."}, "notes": ["BoltzTraP2 interpolated the bands from 81 k-points that symmetry leaves distinct, and misses further points near the edges by about 1 meV.", "Each mass is that of one parabolic band with as many holes and the same conductivity or Seebeck coefficient.", "The values without an axis are for grains of all orientations side by side.", "While one sign of carrier conducts, the coefficient depends on how the relaxation time changes with energy, and not on its length. The second set of values has scattering in proportion to the density of states, which in doped crystals missed measurements by more, nearly always falling short, and sometimes had the wrong sign.", "Doping only moves the Fermi level in the static crystal's bands, which is crude at 10²¹ per cm³. Phonon drag and polarons are left out, and whether the crystal can be so doped or so heated isn't calculated.", "The remaining notes are on the crystal's structure and ground state.", "The gap in r²SCAN is typically 20 to 30% too narrow, by our tests."], "caution": "Some of these results are doubtful; see the notes after them.", "structure": {"cell": {"a": 5.823, "c": 7.149}, "sites": [["Ba", "1a", 0, 0, 0], ["Ba", "2d", "1/3", "2/3", 0.3243], ["Sc", "2d", "1/3", "2/3", 0.8431], ["W", "1b", 0, 0, 0.5], ["O", "3e", 0.5, 0, 0], ["O", "6i", 0.157, 0.843, 0.6546]], "relaxed_in": "r²SCAN", "starting_structure": "a calculated one, made by putting other elements into a structure from the Materials Project or the Crystallography Open Database and relaxing it with the learned potential PET-OMat"}, "values": {"net_doping_per_cm3": [1e+18, 1e+19, 1e+20, 1e+21], "seebeck_coefficient_microvolt_per_K": {"300 K": [696, 500, 314, 159], "600 K": [810, 612, 414, 223], "900 K": [848, 650, 452, 255]}, "seebeck_coefficient_with_scattering_by_density_of_states_microvolt_per_K": {"300 K": [536, 340, 160, 73], "600 K": [709, 511, 319, 165], "900 K": [799, 601, 404, 225]}, "seebeck_coefficient_by_axis_microvolt_per_K": {"a": {"300 K": [697, 500, 316, 163], "600 K": [813, 615, 418, 226], "900 K": [850, 652, 454, 257]}, "c": {"300 K": [694, 497, 307, 137], "600 K": [784, 586, 388, 196], "900 K": [830, 632, 434, 239]}}, "conductivity_over_relaxation_time_1e18_per_ohm_m_s": {"300 K": [0.012, 0.12, 1.2, 10], "600 K": [0.0096, 0.096, 0.95, 9.1], "900 K": [0.0084, 0.084, 0.84, 8.2]}, "conductivity_over_relaxation_time_by_axis_1e18_per_ohm_m_s": {"a": {"300 K": [0.016, 0.16, 1.5, 14], "600 K": [0.013, 0.13, 1.3, 12], "900 K": [0.011, 0.11, 1.1, 11]}, "c": {"300 K": [0.0049, 0.049, 0.48, 4.1], "600 K": [0.0034, 0.033, 0.33, 3.0], "900 K": [0.0026, 0.026, 0.26, 2.5]}}, "fermi_level_below_the_valence_band_top_eV": {"300 K": [-0.13, -0.07, 0.0, 0.07], "600 K": [-0.34, -0.22, -0.1, 0.03], "900 K": [-0.57, -0.39, -0.21, -0.02]}, "conductivity_mass_in_electron_masses": {"300 K": [2.3, 2.3, 2.4, 2.7], "600 K": [2.9, 2.9, 3.0, 3.1], "900 K": [3.3, 3.3, 3.3, 3.5]}, "seebeck_mass_in_electron_masses": {"300 K": [4.8, 4.9, 5.3, 6.7], "600 K": [5.8, 5.8, 5.8, 5.8], "900 K": [5.2, 5.2, 5.2, 5.1]}, "highest_power_factor_over_relaxation_time_1e10_W_per_m_K2_s": {"300 K": 26, "600 K": 45, "900 K": 53}, "doping_at_that_power_factor_per_cm3": {"300 K": 1e+21, "600 K": 1e+21, "900 K": 1e+21}, "seebeck_coefficient_at_that_power_factor_microvolt_per_K": {"300 K": 159, "600 K": 223, "900 K": 255}, "gap_of_these_bands_eV": 2.83}, "ground_state": {"method": "r²SCAN", "program": "dft", "energy_above_hull_meV_per_atom": 0, "magnetic_order": "none"}, "notes_on_the_results": {"notes": ["The bands have a gap of 2.83 eV, against a gap of 2.90 eV without spin–orbit coupling.", "Within 0.3 eV of their top, the valence bands have maxima at A (one valley), at A (one valley, 0.05 eV lower) and at A (one valley, 0.07 eV lower). Valleys with a barrier of under 15 meV between them count as one.", "The highest power factor is sought among the dopings of 10¹⁷ to 10²¹ per cm³ that give the coefficient the carriers' own sign, and leave the Fermi level within 0.5 eV of the gap. At 300, 600 and 900 K it is still rising at one of those limits."]}, "run_times": {"this_property": ["r²SCAN+SOC single point with band energies, 2 runs (15 atoms, 4×4×4 k-mesh): 13 s (bands at 31 k-points) and 30 s (bands at 82 k-points) on 16 vCPUs (AMD EPYC).", "BoltzTraP2, band interpolation and Boltzmann transport (15 atoms, 12 bands, 81 irreducible k-points): 6 s on 4 vCPUs (AMD EPYC).", "BoltzTraP2, band interpolation and search for valleys (15 atoms, 12 bands, 81 irreducible k-points): 3 s on 4 vCPUs (AMD EPYC).", "Together these used 12 vCPU-minutes."]}}